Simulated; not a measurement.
{"formula": "KCu2TeCl8", "space_group": "P-1", "property": "relaxed structure and formation energy", "method": {"name": "r²SCAN+rVV10", "program": "dft"}, "notes": ["The values with spin–orbit coupling rest on a further run, with no atom moved and the spins started along c. All the others leave it out.", "The hull is built from a list of measured and predicted phases of these elements, in the same method. Most of those were relaxed by a learned potential and then loosely by DFT, which in a few left the potential's cell as it was.", "In our tests the cohesive energies of 22 transition metals missed by 0.4 eV per atom on average, and a compound carries its elements' errors in proportion.", "A label such as Cl1 counts that element's sites, in the structure's order.", "The formation energy is relative to bcc K, fcc Cu, trigonal Te and Cl₂ molecules.", "Our list of phases has no other structure of this formula, so none was compared.", "r²SCAN binds monovalent Cu in halides too weakly against divalent Cu and the metal, by 0.3 to 0.5 eV for each Cu atom in our tests against measurement. So it makes the real CuCl, CuBr and CuI unstable, and halides with less Cu too stable.", "Its gap is called direct or indirect in the zone of the magnetic cell, which is twice as large as the crystal's primitive cell and folds its bands.", "Without a U, the gap in r²SCAN+rVV10 of a compound with moments on an open d shell can be several times too narrow.", "r²SCAN+rVV10 can choose the wrong magnetic order, or give one to a crystal that really has none."], "structure": {"cell": {"a": 6.125, "b": 6.529, "c": 8.498, "alpha": 70.86, "beta": 80.32, "gamma": 82.25}, "sites": [["K", "1a", 0, 0, 0], ["Cu", "2i", 0.4766, 0.5251, 0.8212], ["Te", "1g", 0, 0.5, 0.5], ["Cl", "2i", 0.0943, 0.5062, 0.7862], ["Cl", "2i", 0.1509, 0.8616, 0.3491], ["Cl", "2i", 0.3825, 0.2978, 0.4426], ["Cl", "2i", 0.4909, 0.7703, 0.9584]], "relaxed_in": "r²SCAN+rVV10", "before_relaxation": {"source": "a calculated one from the Alexandria database", "space_group": "P-1", "cell": {"a": 6.382, "b": 6.994, "c": 8.819, "alpha": 69.04, "beta": 82.02, "gamma": 82.78}, "sites": [["K", "1a", 0, 0, 0], ["Cu", "2i", 0.4909, 0.5238, 0.8231], ["Te", "1g", 0, 0.5, 0.5], ["Cl", "2i", 0.1341, 0.475, 0.7743], ["Cl", "2i", 0.1487, 0.8431, 0.3527], ["Cl", "2i", 0.3572, 0.3086, 0.4277], ["Cl", "2i", 0.4702, 0.7587, 0.9563]]}}, "values": {"formation_energy_eV_per_atom": -1.004, "energy_above_hull_meV_per_atom": 53, "cohesive_energy_eV_per_atom": 2.85, "band_gap_eV": 0.3, "gap_is_direct": false, "least_direct_gap_eV": 0.31, "density_g_per_cm3": 3.04, "volume_Å3_per_atom": 26.28, "magnetic_order": "antiferromagnetic", "kind_of_order_is_decided_in_this_method": true, "net_moment_μB_per_formula_unit": 0.0, "formation_energy_with_spin_orbit_eV_per_atom": -1.0, "band_gap_with_spin_orbit_eV": 0.29, "dimensions_of_bonding": 3, "is_polar": false, "nearest_neighbours_Å": {"Cu–Cl": 2.22, "Te–Cl": 2.5, "K–Cl": 3.07}, "neighbours": {"K": "8 Cl (6 at 3.07 to 3.28 and 2 at 3.75 Å) [2 more Cl at 4.12 Å]", "Cu": "4 Cl at 2.22 to 2.43 Å [CuCl₄, with angles of 96 to 146°]", "Te": "6 Cl (2 at 2.50, 2 at 2.58 and 2 at 2.61 Å) [TeCl₆ octahedron]", "Cl1": "1 Cu at 2.43 Å, 1 Te at 2.61 Å (Cu–Cl–Te 120°) and 1 K at 3.28 Å", "Cl2": "1 Te at 2.50 Å and 1 K at 3.07 Å", "Cl3": "1 Cu at 2.24 Å and 1 Te at 2.58 Å (Cu–Cl–Te 106°)", "Cl4": "2 Cu at 2.22 and 2.29 Å (84° apart) and 2 K at 3.19 and 3.75 Å"}, "shortest_distances_of_other_pairs_Å": {"Cu–Cu": 3.01}, "lowest_mixture_of_other_formulas": [{"formula": "CuCl2", "space_group": "C2/m", "share_of_atoms": 0.5, "formation_energy_eV_per_atom": -0.804, "structure_is_from": "the Materials Project"}, {"formula": "K2TeCl6", "space_group": "P2_1/c", "share_of_atoms": 0.375, "formation_energy_eV_per_atom": -1.523, "structure_is_by_analogy": true}, {"formula": "TeCl4", "space_group": "C2/c", "share_of_atoms": 0.083, "formation_energy_eV_per_atom": -0.803, "structure_is_from": "the Materials Project"}, {"formula": "Te3Cl2", "space_group": "P2_1/c", "share_of_atoms": 0.042, "formation_energy_eV_per_atom": -0.421, "structure_is_from": "the Materials Project"}], "energy_above_that_mixture_meV_per_atom": 53}, "notes_on_the_results": {"notes": ["DFT reaches this structure both by itself and after a learned potential has taken the relaxation's first steps. No distortion of lower symmetry was looked for, except any that an order of spins or orbitals brings, so the crystal may be unstable against one.", "Through its 4 Cl, Cu shares an edge with 1 Cu, and corners with 2 Te. Through its 6 Cl, Te shares corners with 4 Cu. That count leaves out K.", "Spin–orbit coupling changes the gap by at most a third, and on average narrows the direct gaps by under a third of the least one, so the bands are taken not to be inverted by it."], "on_the_method": {"known_error": "On compounds with a large volume per atom in our tests, it missed measured formation enthalpies by 0.06 eV per atom and volumes by 1.7% on average. Its competing phases and elements may have used any of our builds. Put on one zero, their energies agreed within 0.13 meV per atom in nine of ten, but about one magnetic run in fifty ended in another state."}}, "run_times": {"relaxation_and_ground_state": ["The learned potential PET-MAD, first guess at the structure, which DFT may not use (12 atoms): 18 s on 4 vCPUs (Intel Xeon).", "r²SCAN+rVV10 single point, 37 runs: from 7 s (24 atoms, 36 k-points, spin-polarised, light settings) to 1.9 min (24 atoms, 72 k-points, spin-polarised) on 16 vCPUs, summing to 13 min.", "r²SCAN+rVV10 relaxation, 3 runs (12 atoms, spin-polarised): from 10 s (32 k-points, 2 steps) to 49 s (120 k-points, 6 steps) on 16 vCPUs (Intel Xeon), summing to 83 s.", "r²SCAN+rVV10 single point with band energies, 3 runs (24 atoms, spin-polarised): from 14 s (24 k-points, bands at 12 k-points) to 48 s (72 k-points, bands at 102 k-points) on 16 vCPUs (AMD EPYC), summing to 91 s.", "r²SCAN+rVV10+SOC single point with band energies, 2 runs (24 atoms, 24 k-points): 33 s (bands at 12 k-points) and 1.9 min (with a search for the band edges over many further k-points) on 16 vCPUs.", "Together these used 4.9 vCPU-hours."]}}